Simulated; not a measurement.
{"formula": "ScFeP", "space_group": "Pnma", "property": "magnetocrystalline anisotropy and orbital moments", "method": {"name": "r²SCAN with spin–orbit coupling, in the projected form, by second variation, summed by tetrahedra, without the spins' canting", "program": "dft", "known_error": "On 20 ferromagnetic metals in our tests, given their measured structures and orders, it had the measured easy direction for 16 and the anisotropy constant within a factor of two for 10, but another order can reverse its sign. r²SCAN has no unique form for spins that can tilt. On 60 random magnets with small cells, in the DFT code but with smearing, older PAW data and coarser k-meshes, the spin–orbit part in its multicollinear form, which we trust less, differed from the projected form's by a median of 21%, and had the other sign for 6."}, "notes": ["These values belong to the calculated collinear order, which may well not be the real one, and another order would have others.", "The anisotropy field is 2K/M, the magnetic hardness is √(K/μ₀M²), and the bound on the energy product is for a coercivity as large as that field.", "The anisotropy is for 0 K, and includes the dipolar energy. We haven't tested the orbital moments against measurements.", "The remaining notes are on the crystal's structure and ground state.", "r²SCAN puts the magnetic metals Cr, Fe and Co too low in energy beside many of their compounds, so one that has been made can seem unstable, most of all where that element is among its competing phases.", "r²SCAN can give a metal moments that are too large, or that the real one lacks, and can choose the wrong order."], "values": {"anisotropy_constant_MJ_per_m3": 0.2, "anisotropy_energy_meV_per_magnetic_atom": 0.055, "easy_axis": "b", "hard_axis": "c", "direction_is_clear_of_the_k_point_error": true, "anisotropy_field_T": 0.94, "magnetic_hardness_parameter": 0.93, "bound_on_the_energy_product_kJ_per_m3": 58, "spin_magnetisation_T": 0.54, "orbital_moments_μB": {"spins along b": {"Sc": -0.013, "Fe": 0.057}, "spins along a": {"Sc": -0.013, "Fe": 0.059}}}, "structure": {"cell": {"a": 6.399, "b": 3.631, "c": 7.463}, "sites": [["Sc", "4c", 0.0409, 0.25, 0.1726], ["Fe", "4c", 0.1266, 0.25, 0.5536], ["P", "4c", 0.2576, 0.25, 0.8665]], "relaxed_in": "r²SCAN", "starting_structure": "a calculated one from the Open Quantum Materials Database"}, "ground_state": {"method": "r²SCAN", "program": "dft", "energy_above_hull_meV_per_atom": 62, "magnetic_order": "ferromagnetic"}, "notes_on_the_results": {"notes": ["Spin–orbit coupling is added to the collinear state by second variation. In r²SCAN the spin moments within atomic spheres are Sc −0.21, Fe 2.44 μB.", "The easiest direction is b. Spins along a cost 0.055 meV per magnetic atom more, and along c, the hardest, 0.213. The barrier between the first two is K = 0.204 MJ/m³, to within about 0.007 from the k-points and how they are summed.", "In meV per magnetic atom, the energy along a less that along b is made of +0.042 from spin–orbit coupling in second variation with smearing, −0.003 from removing the smearing and +0.016 from the dipolar fields between the atoms (without a sample's shape). Half the change in each element's spin–orbit energy is Sc −0.001, Fe +0.044, P −0.002. That splits what two elements cause together equally between them, and would add up to the first part if second order were exact.", "Orbital moments are means over a site's atoms, projected on orthogonalised (Löwdin) atomic orbitals, in second variation, and positive where parallel to the atom's spin.", "The dipolar part is summed over the spin density of the run without spin–orbit coupling. It leaves out each atom's field on itself, taking an atom to be all the points that lie nearest to it. With touching spheres as the atoms, it would be +0.0174 meV per magnetic atom, in place of +0.0165.", "In its projected form, r²SCAN sees the spin density only along the direction that is being tested, so a tilt of the spins away from that direction has no exchange field. Symmetry lets the spins cant when they lie along some of these directions. The projected form leaves out the energy of that canting, which can exceed the whole anisotropy, and reverse its sign.", "The finest k-mesh has 2,000 points. The directions' energies are summed on it by tetrahedra, which have no smearing but converge more slowly with the k-mesh. The density, the spin and orbital moments and the elements' shares have a Gaussian smearing of 0.1 eV. The PAW data and the cutoff, of 561 eV, are the defaults of the DFT code."]}, "run_times": {"this_property": ["r²SCAN single point (12 atoms, 250 k-points, spin-polarised): 44 s on 4 vCPUs (Intel Xeon).", "NumPy and SciPy, dipolar sum over the spin density: 10 s on 4 vCPUs (Intel Xeon).", "r²SCAN single point with force-theorem magnetic anisotropy, continued from the converged state (12 atoms, 250 k-points, 2,000-point k-mesh for the non-self-consistent bands, spin-polarised): 5.8 min on 4 vCPUs (Intel Xeon).", "Together these used 27 vCPU-minutes."]}}